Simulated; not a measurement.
{"formula": "C6H4N2S4", "space_group": "P2_1/c", "property": "band gap", "method": {"name": "HSE06, without phonons or spin–orbit coupling, but for the values that name the coupling", "program": "dft", "known_error": ""}, "notes": ["HSE06's band edges were sought on its k-mesh, at points where the ground state's bands lie at or near their edges, and where its own levels pointed to a narrower gap. So a place that symmetry doesn't fix is usually taken from those bands, and is only rough.", "Coordinates of k are in the reciprocal axes of the conventional cell."], "structure": {"cell": {"a": 3.868, "b": 10.081, "c": 11.171, "beta": 101.03}, "sites": [["C", "4e", 0.0755, 0.1254, 0.138], ["C", "4e", 0.1268, 0.1242, 0.5991], ["C", "4e", 0.2851, 0.1723, 0.2385], ["H", "4e", 0.0056, 0.5228, 0.3748], ["H", "4e", 0.4048, 0.1146, 0.3175], ["N", "4e", 0.1051, 0.0048, 0.5568], ["S", "4e", 0.0845, 0.737, 0.4779], ["S", "4e", 0.3768, 0.1595, 0.7426]], "relaxed_in": "r²SCAN+rVV10", "starting_structure": "a measured one from the Crystallography Open Database"}, "values": {"band_gap_eV": 2.85, "gap_type": "indirect, but nearly direct", "valence_top_at": "Γ", "conduction_bottom_at": "near k = (0.12, 0, 0.39)", "least_direct_gap_eV": 2.87, "least_direct_gap_at": "near k = (0.09, 0, −0.54)", "band_gap_with_spin_orbit_eV": 2.84}, "ground_state": {"method": "r²SCAN+rVV10", "program": "dft", "energy_above_hull_meV_per_atom": 351, "band_gap_eV": 2.2, "magnetic_order": "none"}, "notes_on_the_results": {"notes": ["The gap with spin–orbit coupling is HSE06's, less the 0.01 eV that the coupling takes from the gap in r²SCAN on this structure."]}, "run_times": {"this_property": ["HSE06 single point with band energies (32 atoms, 24 k-points, bands at 6 k-points): 27 s on 16 vCPUs (AMD EPYC).", "r²SCAN single point (32 atoms, 24 k-points): 12 s on 4 vCPUs (AMD EPYC).", "r²SCAN single point (32 atoms, 96 k-points): 7 s on 16 vCPUs (AMD EPYC).", "r²SCAN single point with band energies, 3 runs (32 atoms, 24 k-points): from 6 s (bands at 11 k-points) to 12 s (bands at 68 k-points) on 16 vCPUs (AMD EPYC), summing to 25 s.", "r²SCAN+SOC single point with band energies (32 atoms, 24 k-points, with a search for the band edges over many further k-points): 14 s on 16 vCPUs (AMD EPYC).", "Together these used 20 vCPU-minutes.", "Of these, the runs added for a study of the band edges with spin–orbit coupling (methods run: r²SCAN, r²SCAN+SOC) used 13 vCPU-minutes.", "A calculation may also rest on runs that weren't added for it."]}}